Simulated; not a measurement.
{"material": "Ru2Si", "structure_type": "space group Pnma", "space_group": "Pnma (62)", "method": "Plane-wave PAW DFT, on a perfect, fully ordered crystal. r²SCAN, PBEsol and RPBE each relaxed it at 0 K within its space group, and searched its primitive cell for a lower electronic or magnetic state. Each keeps its own lattice. The main method is r²SCAN, whose lattice and moments any further method takes, with no such search. Spin–orbit coupling is left out unless it's named. Each film or square line is a flawless single crystal at 295 K, with the bulk's bands, and with walls that are assumed to scatter every electron diffusely. Grain boundaries, liners, surface states and confinement are left out, so the narrowest widths only show that model's limit. It's solved in the relaxation-time approximation, in which each state takes the transport time of the nearest patch of the Fermi surface in the bulk's full Boltzmann solution for scattering by phonons. A mean is over 192 evenly spread orientations, as for long grains in series.", "lab_check": "This model passed its lab check on elemental metals' films. With diffuse faces the main method differed from 16 measured rises in resistivity of thin single-crystal films, of 6 elemental metals and nearly all from one laboratory, by 39% on average (12 too low), where our limit for passing is 50%, and gave about half of the one magnet's. It differed from 12 less certain values by a factor of 1.5 on average. An earlier study of this model missed a stricter limit on more films. Lines are unchecked. No compound has a firm check.", "conventional_cell_by_method": {"r²SCAN": {"a_A": 5.2649, "b_A": 4.0054, "c_A": 7.3918}, "PBEsol": {"a_A": 5.2359, "b_A": 3.9928, "c_A": 7.384}, "RPBE": {"a_A": 5.3328, "b_A": 4.0484, "c_A": 7.4769}}, "primitive_cell_in_r²SCAN": {"vectors_A": [[5.2649, 0.0, 0.0], [0.0, 4.0054, 0.0], [0.0, 0.0, 7.3918]], "fractional_sites": [["Si", 0.7996, 0.25, 0.4023], ["Si", 0.2004, 0.75, 0.5977], ["Si", 0.2996, 0.25, 0.0977], ["Si", 0.7004, 0.75, 0.9023], ["Ru", 0.014, 0.75, 0.2877], ["Ru", 0.986, 0.25, 0.7123], ["Ru", 0.514, 0.75, 0.2123], ["Ru", 0.486, 0.25, 0.7877], ["Ru", 0.3331, 0.25, 0.4346], ["Ru", 0.6669, 0.75, 0.5654], ["Ru", 0.8331, 0.25, 0.0654], ["Ru", 0.1669, 0.75, 0.9346]]}, "largest_difference_from_a_fuller_solution_on_the_Cartesian_axes_at_5_to_20_nm_percent": {"r²SCAN": 0.4, "PBEsol": 0.4, "RPBE": 0.5, "r²SCAN with spin–orbit coupling": 0.7}, "widths_nm": [2, 3, 4, 5, 7, 10, 15, 20, 30, 50], "mean_resistivity_uohm_cm": {"r²SCAN": {"bulk": 43.2, "film": [77.4, 66.4, 60.6, 57.1, 53.0, 49.9, 47.5, 46.4, 45.3, 44.4], "line": [112.0, 88.8, 77.2, 70.3, 62.2, 56.3, 51.7, 49.5, 47.3, 45.6]}, "PBEsol": {"bulk": 38.4, "film": [71.6, 61.0, 55.4, 52.0, 48.0, 45.0, 42.7, 41.5, 40.4, 39.6], "line": [105.0, 83.1, 71.8, 64.9, 57.1, 51.2, 46.8, 44.6, 42.4, 40.8]}, "RPBE": {"bulk": 46.6, "film": [81.1, 69.9, 64.1, 60.5, 56.4, 53.3, 50.9, 49.8, 48.7, 47.8], "line": [115.0, 92.4, 80.7, 73.7, 65.6, 59.7, 55.1, 52.9, 50.7, 49.0]}, "r²SCAN with spin–orbit coupling": {"bulk": 48.1, "film": [85.6, 73.5, 67.2, 63.3, 58.8, 55.4, 52.8, 51.6, 50.4, 49.5], "line": [123.0, 98.0, 85.3, 77.7, 68.9, 62.4, 57.4, 55.0, 52.6, 50.8]}}, "least_and_most_of_the_orientations_tried_in_r²SCAN_uohm_cm": {"film": {"5 nm": [31.8, 83.2], "10 nm": [28.8, 69.4], "20 nm": [27.3, 63.0]}, "line": {"5 nm": [40.1, 93.6], "10 nm": [32.8, 74.7], "20 nm": [29.2, 65.6]}}, "by_top_face_in_r²SCAN_uohm_cm": {"(001), with the current along [010]": {"film": {"5 nm": 33.8, "10 nm": 29.8, "20 nm": 27.8}, "line": {"5 nm": 40.1, "10 nm": 32.8, "20 nm": 29.2}}, "(001), with the current at right angles to [010]": {"film": {"5 nm": 68.3, "10 nm": 62.6, "20 nm": 59.8}, "line": {"5 nm": 93.0, "10 nm": 74.4, "20 nm": 65.4}}, "(100), with the current along [010]": {"film": {"5 nm": 31.8, "10 nm": 28.8, "20 nm": 27.3}, "line": {"5 nm": 40.1, "10 nm": 32.8, "20 nm": 29.2}}, "(100), with the current at right angles to [010]": {"film": {"5 nm": 54.3, "10 nm": 50.2, "20 nm": 48.3}, "line": {"5 nm": 76.1, "10 nm": 60.7, "20 nm": 53.2}}, "(010), with the current along [100]": {"film": {"5 nm": 83.2, "10 nm": 69.4, "20 nm": 63.0}, "line": {"5 nm": 93.0, "10 nm": 74.4, "20 nm": 65.4}}, "(010), with the current at right angles to [100]": {"film": {"5 nm": 68.8, "10 nm": 57.1, "20 nm": 51.4}, "line": {"5 nm": 76.1, "10 nm": 60.7, "20 nm": 53.2}}, "(110), with the current along [1-10]": {"film": {"5 nm": 59.4, "10 nm": 52.7, "20 nm": 49.1}, "line": {"5 nm": 68.8, "10 nm": 57.2, "20 nm": 51.4}}, "(110), with the current at right angles to [1-10]": {"film": {"5 nm": 64.3, "10 nm": 55.0, "20 nm": 50.5}, "line": {"5 nm": 76.6, "10 nm": 61.1, "20 nm": 53.5}}, "(101), with the current along [010]": {"film": {"5 nm": 33.4, "10 nm": 29.5, "20 nm": 27.6}, "line": {"5 nm": 40.5, "10 nm": 33.1, "20 nm": 29.4}}, "(101), with the current at right angles to [010]": {"film": {"5 nm": 66.9, "10 nm": 58.0, "20 nm": 53.8}, "line": {"5 nm": 88.5, "10 nm": 68.5, "20 nm": 58.8}}, "(011), with the current along [100]": {"film": {"5 nm": 79.8, "10 nm": 68.0, "20 nm": 62.3}, "line": {"5 nm": 93.4, "10 nm": 74.7, "20 nm": 65.6}}, "(011), with the current at right angles to [100]": {"film": {"5 nm": 57.9, "10 nm": 49.6, "20 nm": 45.5}, "line": {"5 nm": 65.2, "10 nm": 53.1, "20 nm": 47.2}}, "(111), with the current along [1-10]": {"film": {"5 nm": 59.1, "10 nm": 52.5, "20 nm": 49.0}, "line": {"5 nm": 69.1, "10 nm": 57.5, "20 nm": 51.5}}, "(111), with the current at right angles to [1-10]": {"film": {"5 nm": 61.3, "10 nm": 52.9, "20 nm": 48.8}, "line": {"5 nm": 74.1, "10 nm": 59.1, "20 nm": 51.8}}}, "mean_resistivity_of_a_10_nm_line": {"range_across_methods_as_percent_of_their_mean": 19.0, "over_copper's_in_the_same_functional": {"r²SCAN": 6.93, "PBEsol": 6.38, "RPBE": 6.87, "r²SCAN with spin–orbit coupling": 7.68}}, "mean_resistivity_of_a_5_nm_line": {"range_across_methods_as_percent_of_their_mean": 18.0, "over_copper's_in_the_same_functional": {"r²SCAN": 4.84, "PBEsol": 4.52, "RPBE": 4.78, "r²SCAN with spin–orbit coupling": 5.35}}, "run_times": ["r²SCAN relaxation of the crystal, with a search for lower electronic states, in the DFT code (12 atoms): 151 s on 16 vCPUs (AMD EPYC).", "PBEsol relaxation of the crystal, with a search for lower electronic states, in the DFT code (12 atoms): 90 s on 32 vCPUs (AMD EPYC).", "RPBE relaxation of the crystal, with a search for lower electronic states, in the DFT code (12 atoms): 108 s on 32 vCPUs (AMD EPYC).", "r²SCAN phonons and phonon-limited resistivity, in the DFT code (12 atoms): 2,926 s on 32 vCPUs (AMD EPYC).", "PBEsol phonons and phonon-limited resistivity, in the DFT code (12 atoms): 1,444 s on 32 vCPUs (AMD EPYC).", "RPBE phonons and phonon-limited resistivity, in the DFT code (12 atoms): 1,458 s on 32 vCPUs (AMD EPYC).", "phonons and phonon-limited resistivity in the DFT code, with no result as it passed its time limit: 18,004 s on 32 vCPUs (AMD EPYC).", "r²SCAN with spin–orbit coupling phonons and phonon-limited resistivity, in the DFT code (12 atoms): 828 s on one H200."]}